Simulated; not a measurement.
{"formula": "NbPt3", "space_group": "Pmmn", "property": "surface energy and work function", "of": {"face": "(0 1 0)", "termination": "half a plane of Pt, with NbPt at 1.39 Å beneath it as cut"}, "method": {"name": "r²SCAN on a slab", "program": "dft", "known_error": "In our r²SCAN tests, work functions were 0.2 eV too low on average and up to 0.7 (37 faces of 16 crystals), and five elements' mean surface energies within 21% of measurement; compounds' are untested."}, "notes": ["The surface stress is rough: in our test on one face of a metal, it went from 0.8 to 1.9 N/m with the mesh and the thickness.", "The cut leaves half of one plane on each side, and a face that ends in a whole plane can have very different values.", "The cut breaks 26.7 Nb–Pt (2.78 to 2.85 Å) and 26.7 Pt–Pt (2.78 to 2.84 Å) bonds per nm², for the two new faces together.", "The slab is bare and stoichiometric. A learned potential (PET-OMat) chose its cut and starting positions, from which r²SCAN relaxed it. A reconstruction may have been missed, and no other thickness was tried.", "The values leave out spin–orbit coupling."], "values": {"surface_energy_J_per_m2": 2.32, "work_function_eV": 4.84, "tensile_surface_stress_averaged_over_directions_N_per_m": 2.1, "outer_atoms_move_out_from_slab_middle_A": {"Pt": -0.19}}, "structure": {"origin_choice": 2, "cell": {"a": 4.59, "b": 5.565, "c": 4.899}, "sites": [["Nb", "2a", 0.25, 0.25, 0.1581], ["Pt", "2b", 0.25, 0.75, 0.1591], ["Pt", "4e", 0.25, 0.5001, 0.665]], "relaxed_in": "r²SCAN", "starting_structure": "a calculated one from the Materials Project", "slab": {"atoms": 48, "thickness_A": 16.7, "surface_cell": {"a": 4.59, "b": 9.8, "gamma": 90.0}}}, "ground_state": {"method": "r²SCAN", "program": "dft", "energy_above_hull_meV_per_atom": 0, "magnetic_order": "none"}, "notes_on_the_results": {"notes": ["Another cut of this face gives 2.45 J/m², as the mean of its two sides."]}, "run_times": {"this_property": ["The learned potential PET-OMat, screening and relaxations of candidate slabs, 3 runs (at most 112 atoms): from 17 s (1 face) to 77 s (12 faces) on 16 vCPUs, summing to 2.0 min.", "r²SCAN relaxation in a fixed cell, 4 runs (cell with vacuum): from 99 s (24 atoms, 56 k-points, 4 steps) to 12 min (48 atoms, 32 k-points, 6 steps) on 16 vCPUs, summing to 22 min.", "r²SCAN single point, 8 runs: from 14 s (8 atoms, 1,680 k-points) to 3.5 min (48 atoms, 72 k-points, cell with vacuum) on 16 vCPUs, summing to 7.8 min.", "Together these used 8.5 vCPU-hours.", "These runs were for 4 cuts of its faces together."]}}